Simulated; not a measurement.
{"fragment": "CH3", "formula": "CH3", "covered_by": "Ni*, 24 in the cell, or 22.9 a nm²", "face": "δ-Ni₂Si(100)", "about": "Part of a network of reactions for the thermal atomic layer deposition of Ni2Si on itself. The slab was cut from the crystal at rev-vdW-DF2's lattice (a = 5.016, b = 3.715, c = 7.040 Å), and is 6.9 Å thick, with its lowest 44% of atoms held and Ni outermost. In rev-vdW-DF2 it had the lowest surface energy, by only 1 to 3%, of 57 endings of 9 low-index faces that aren't polar, each in its smallest cell, at chemical potentials midway between those of the film's equilibria with its two neighbouring solids. In rev-vdW-DF2's tests of this slab with Cl, CO and an adatom, a finer k-mesh than the energies' moved an energy of adsorption by up to 0.007 eV (0.5%), a wider cell (where the site was the same) by 0.009 eV (0.7%), and more held layers by 0.07 eV (5.0%), where the percentages are of those energies' mean size. The film is taken to be this form of the crystal, though it may grow in another, or be amorphous.", "method": "Plane-wave PAW DFT in our DFT code. rev-vdW-DF2 made the structures and vibrations, from starts that learned potentials proposed, and r²SCAN+rVV10, optB88-vdW and RPBE are single points on those structures. optB88-vdW is close kin to rev-vdW-DF2, so their agreement shows little. RPBE has no dispersion, so it binds large fragments too weakly, to the slab and to each other. A star marks what is adsorbed. Energies are electronic, with no zero-point energy unless they say so. PET-MAD ran with D3 dispersion. The slab is Ni48Si24, with its lowest 32 atoms held, in a cell of 1.05 nm² by 25 Å, with a dipole correction. Its k-mesh is 2×2 shifted for structures and 3×3 for energies, which are extrapolated from a Gaussian smearing of 0.2 eV. Each energy had a search for lower electronic states. rev-vdW-DF2's also tested for a magnet, and the other methods have spin only where it found one. In a bond or a structure the slab's atoms are marked (s) and the layer's (l), and z is from the slab's highest atom under the layer alone. Atoms count as bonded within 1.22 times the sum of their covalent radii plus 0.1 Å, and hollows of different stacking aren't told apart. Wavenumbers are with the slab held still, so by the reduced mass the stretch of a bond to one of its atoms is too low, by up to about half where that atom is much the lighter. The layer is held still too, so the stretch of a heavy atom's bond to one of its light atoms can be several times too low. The layer serves as the surface. Its atoms stay near their places in the lowest arrangement found in which all touch the slab, and none of the slab's moves by over about 1.8 Å. Each energy is taken against that layer alone. Whatever the equation names is added to the whole layer. Whether such a layer would form, or last at a process's temperature, isn't tested here.", "the_layer_alone_in_rev-vdW-DF2": {"copies_by_their_bonds": {"Ni to 1 Ni": 8, "Ni to 3 Ni and 2 Si": 4, "Ni to 3 Ni": 4, "Ni to 1 Ni and 1 Si": 4, "Ni to 4 Ni and 1 Si": 4}, "contacts_of_bonding_length_between_copies": {"Ni–Ni": 72}}, "known_errors": ["Against 9 binding energies of H, O and small molecules on Ru, Rh and Ir, derived from measurements, the mean absolute error was 0.33 eV (29% of the mean size) in rev-vdW-DF2, 0.49 (43%) in r²SCAN+rVV10, 0.33 (29%) in optB88-vdW and 0.29 (25%) in RPBE. In rev-vdW-DF2, all of them were too strong. RPBE's error is mostly that of NH₃ and two alkanes, which it binds too weakly or not at all. In rev-vdW-DF2, 7 differences between them of over 0.2 eV (0.61 on average) were 25% off, and 100% had the right sign. So rev-vdW-DF2 missed our pass mark (0.2 eV and 25%, with differences under 50% off and 85% right in sign). Trends between faces are barely tested. No measured case had a halogen, a precursor or a large ligand, or was on Mo or a compound.", "That check is of clean faces. Among spectators only two values were checked, water's binding among O on Ru and CO's barrier to burning among O on Rh (with 0.44 of a layer, against the measured 0.5), and the mean absolute error was 0.18 eV (20% of the mean size) in rev-vdW-DF2, 0.33 (37%) in r²SCAN+rVV10, 0.18 (21%) in optB88-vdW and 0.27 (30%) in RPBE. These are too few for a pass.", "A lower arrangement may exist. A fragment that is no step's reactant has seldom had such a start.", "Of 161 random states and tops on covered faces, a search twice as long from another seed found one lower by over 0.1 eV for 29 (18%), by 1.12 eV at most, and only a higher one for 25. It found one for 1 of the 2 that had none.", "In 14 random cases with no spin in the narrower cells, VASP's r²SCAN+rVV10 gave the saddles' heights over their two ends within 0.008 eV of this program's on average (1.0% of their mean size), and 0.04 eV at worst."], "search": "The learned potential PET-MAD relaxed 32 starts, and then 16 changes to the lowest. Another learned potential relaxed the lowest again, with more starts. DFT relaxed 4 of the proposed structures.", "reaction": "CH3(g) → CH3*", "its_energy_eV": {"covered": {"rev-vdW-DF2": -2.4, "r²SCAN+rVV10": -2.23, "optB88-vdW": -2.34, "RPBE": -1.86, "range": "0.54 eV, 24% of their mean size (0.17 eV without RPBE)", "signs": "agree"}, "clean": {"rev-vdW-DF2": -2.18, "r²SCAN+rVV10": -2.15, "optB88-vdW": -2.11, "RPBE": -1.64}}, "rise_from_the_clean_face_eV": {"rev-vdW-DF2": -0.22, "r²SCAN+rVV10": -0.08, "optB88-vdW": -0.23, "RPBE": -0.22, "range": "0.15 eV, 80% of their mean size (0.15 eV without RPBE)", "signs": "agree"}, "in_rev-vdW-DF2": {"bonded": "C to 2 Ni; H to 1 Ni", "bonded_on_the_clean_face": "C to 1 Ni and 1 Si; H to 1 Ni", "bonds_to_the_slab_Å": {"C1–Ni(l)": [1.97, 2.07], "H2–Ni(l)": [1.8]}, "own_bonds_Å": {"C1–H2": 1.14, "C1–H3": 1.1, "C1–H4": 1.1}, "bader_charge_e": -0.23, "bader_charges_e": {"C1": -0.29, "H2": -0.01, "H3": 0.04, "H4": 0.04}, "work_function_eV": {"the_layer_alone": 4.95, "with_it": 4.76}, "moment_of_the_cell_μB": {"the_layer_alone": 10.81, "with_it": 9.87}, "wavenumbers_cm-1": "106 178 230 434 610 657 1218 1267 1397 2529 2944 3014", "structure_Å": "C1 0.00 0.00 3.76; H2 -0.75 -0.79 4.11; H3 -0.35 0.95 4.20; H4 0.96 -0.31 4.20; Ni(l) 0.57 0.61 1.98; Ni(l) -1.05 -1.10 2.36"}, "doubts": ["Some of these results are doubtful; see the notes after them."], "notes_on_the_results": {"doubts": ["CH3* has a moment in r²SCAN+rVV10 that differs from rev-vdW-DF2's by over 2 μB, so that energy may include the slab's own magnetism.", "The layer alone has a moment in r²SCAN+rVV10 that differs from rev-vdW-DF2's by over 2 μB, so that energy may include the slab's own magnetism."]}, "run_times": ["a search for a fragment's layers with the learned potential PET-MAD (97 atoms): 2,556 s on 16 vCPUs (AMD EPYC).", "anneals by molecular dynamics, and relaxations with a learned potential, and not DFT (96 atoms): 114 s on one shared H100.", "relaxations with a learned potential, and not DFT, 2 runs (96 to 100 atoms): 1 to 8 s each on one shared H100.", "rev-vdW-DF2 relaxation of a slab in our DFT code, 8 runs (96 to 100 atoms): 222 to 462 s each on 16 vCPUs (AMD EPYC, Intel Xeon).", "rev-vdW-DF2 single point on a slab in our DFT code, with a search for lower electronic states, 4 runs (96 to 100 atoms): 252 to 910 s each on 16 vCPUs (AMD EPYC, Intel Xeon).", "a search for a fragment's poses with the learned potential PET-MAD (100 atoms): 163 s on 16 vCPUs (AMD EPYC).", "r²SCAN+rVV10 single point on a slab in our DFT code, with a search for lower electronic states, 2 runs (96 to 100 atoms): 1,243 to 1,499 s each on 16 vCPUs (AMD EPYC, Intel Xeon).", "optB88-vdW single point on a slab in our DFT code, with a search for lower electronic states, 2 runs (96 to 100 atoms): 338 to 943 s each on 16 vCPUs (AMD EPYC, Intel Xeon).", "RPBE single point on a slab in our DFT code, with a search for lower electronic states, 2 runs (96 to 100 atoms): 220 to 274 s each on 16 vCPUs (AMD EPYC).", "rev-vdW-DF2 force constants of an adsorbate by finite differences in our DFT code (100 atoms): 850 s on 16 vCPUs (AMD EPYC)."]}